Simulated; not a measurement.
{"formula": "YPdPt4", "space_group": "F-43m", "property": "electric field gradients and quadrupole couplings", "method": {"name": "r²SCAN", "program": "dft", "known_error": "These runs use's own PAW data, which differ from the ground state's."}, "notes": ["The gradients are for atoms at rest. Vzz is the tensor's principal value of largest size.", "Spin–orbit coupling is left out, which can move the gradients at and beside Pt. In our tests it moved some heavy elements' by next to nothing, and Bi's in Bi₂Se₃ by over half.", "We haven't compared a gradient at Pt with measurement, so the known error doesn't cover it."], "caution": "The crystal's structure or ground state is in some doubt; see the notes after the results.", "structure": {"cell": {"a": 7.479}, "sites": [["Y", "4a", 0, 0, 0], ["Pd", "4c", 0.25, 0.25, 0.25], ["Pt", "16e", 0.6246, 0.6246, 0.6246]], "relaxed_in": "r²SCAN", "starting_structure": "a calculated one from the Open Quantum Materials Database"}, "values": {"sites": {"Y": {"Vzz_1e21_V_per_m2": 0.0}, "Pd": {"Vzz_1e21_V_per_m2": 0.0}, "Pt": {"Vzz_1e21_V_per_m2": -15.8, "asymmetry": 0.0, "Vzz_axis": "along ⟨111⟩"}}}, "ground_state": {"method": "r²SCAN", "program": "dft", "energy_above_hull_meV_per_atom": 0, "magnetic_order": "none"}, "notes_on_the_results": {"notes": ["Among the atoms of Pt, Vzz lies along 4 different directions.", "By Löwdin's projections in the DFT code, Pt's d orbitals hold 8.96 electrons, and dxy + dx²−y² − (dxz + dyz)/2 − dz² is +0.21, with z along the axis of Vzz. These counts move charge from anions to cations, so they compare only between sites with like neighbours, and to about 0.03 electron. A positive imbalance makes Vzz more positive, but uneven p orbitals, which aren't counted, often outweigh it.", "The gradient at Pt is what is left of large parts that cancel.", "The remaining notes are on the crystal's structure and ground state.", "Learned potentials relaxed some other structures of this formula and put them higher, and DFT didn't calculate them, so one may still be lower."]}, "run_times": {"this_property": ["r²SCAN single point with electric field gradients (6 atoms, 16×16×16 k-mesh): 62 s on 4 vCPUs (Intel Xeon).", "r²SCAN single point with electric field gradients on a coarser k-mesh as a check (6 atoms, 12×12×12 k-mesh): 32 s on 4 vCPUs (Intel Xeon).", "r²SCAN single point (6 atoms, 1,024 k-points): 13 s on 4 vCPUs (AMD EPYC).", "Together these used 7.1 vCPU-minutes."]}}